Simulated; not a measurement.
{"formula": "RbSbBrF3", "space_group": "P-1", "property": "lattice thermal conductivity", "of": {"temperature_K": 600}, "method": {"name": "the phonons' Boltzmann equation with three-phonon, four-phonon and isotope scattering, and wave-like tunnelling between branches, on forces from r²SCAN", "program": "The DFT code, phono3py 4.13 and FourPhonon 1.3, with our own scripts for the force constants", "known_error": "In our tests near 300 K, some in PBEsol, crystals that were too anharmonic for this method or had imaginary modes came out at 0.3 to 4 times the measured value."}, "notes": ["Wavevectors q are in the reciprocal axes of the conventional cell.", "The values leave out spin–orbit coupling.", "The remaining notes are on the crystal's structure and ground state.", "The gap of a halide in r²SCAN is typically 25 to 35% too narrow, by our tests."], "caution": "Some of these results are doubtful; see the notes after them.", "structure": {"cell": {"a": 4.494, "b": 7.7, "c": 8.97, "alpha": 110.45, "beta": 100.04, "gamma": 104.07}, "sites": [["Rb", "2i", 0.0148, 0.189, 0.3504], ["Sb", "2i", 0.314, 0.6608, 0.2078], ["Br", "2i", 0.437, 0.2675, 0.0714], ["F", "2i", 0.2209, 0.2584, 0.6988], ["F", "2i", 0.305, 0.6232, 0.415], ["F", "2i", 0.3962, 0.9446, 0.3189]], "relaxed_in": "r²SCAN", "starting_structure": "a measured one from the Crystallography Open Database"}, "values": {"conductivity_W_per_m_K": null}, "ground_state": {"method": "r²SCAN", "program": "dft", "energy_above_hull_meV_per_atom": 0, "magnetic_order": "none"}, "notes_on_the_results": {"notes": ["The conductivity isn't settled, since in displacements as large as thermal motion's at 600 K the cubic forces are 31.2% of the harmonic ones, and we trust force constants of the lattice at rest only up to 30%. The fitted force constants give no imaginary phonon.", "Its phonons' widths are on average 21.5% of their frequencies, counting none as over 100%, where we trust this perturbation theory only up to 8%. Without four-phonon scattering, whose calculated rates are unsure once they are so high, the mean width would be 12.1%. The solution itself came to 0.37 W/(m K), as a mean over directions. That and the figures below may be far off, and count as no values. In our tests, crystals that were too anharmonic mostly came out at 0.4 to 0.9 times their measured conductivities, but CuI at 4 times. The force constants were fitted to the forces in 142 randomly displaced supercells, with Born charges found by perturbation theory with r²SCAN.", "By direction, the solution came to 0.40 W/(m K) along a, 0.38 along b and 0.36 along c, and its principal values are 0.30, 0.36 and 0.45. The lowest lies 35° from the normal to a and b.", "The heat capacity is 1.79 MJ/(m³ K). In displacements as large as classical thermal motion's, the cubic forces are 31% of the harmonic ones. The strongest bonds set that figure, which says little of a loosely held atom. Over all the modes, most of which carry little heat, the phonons' widths are on average 21.5% of their frequencies, and would be 12.1% without four-phonon scattering. Four-phonon collisions make 35% of the scattering of those that carry the heat.", "Half of the heat is carried by phonons below 30 cm⁻¹, and nine tenths below 259, in a spectrum that reaches 559 and whose widest gap runs from 291 to 459. Half is carried by free paths of over 1.4 nm, in modes that hold 1.6% of the heat capacity. Half is carried by phonons that are faster than 1.3 km/s, and half by those that live longer than 1.1 ps. These medians follow whichever modes still carry the heat, so more scattering can raise them.", "By frequency, in steps of 50 cm⁻¹ from zero, the shares of the heat are 66, 14, 7, 2, 1, 3, 0, 0, 0 and 3%, with 5% above 500. By branch, counted from the lowest at each wavevector, the first 6 carry 20, 23, 17, 3, 2 and 2%, and the other 30 together 32%.", "These are the 8 modes with the largest shares of the heat on this mesh of 637 wavevectors, each with its number of equivalent wavevectors, its frequency, speed and lifetime, and their joint share: branch 3 at q = (0, 1/7, −1/7), ×2, 18 cm⁻¹, 2.5 km/s, 4.3 ps, 1.9%; branch 3 at q = (1/13, 0, 0), ×2, 14 cm⁻¹, 2.3 km/s, 5.3 ps, 1.8%; branch 2 at q = (1/13, 0, −1/7), ×2, 12 cm⁻¹, 1.6 km/s, 9.1 ps, 1.6%; branch 3 at q = (0, 0, 1/7), ×2, 17 cm⁻¹, 2.9 km/s, 3.0 ps, 1.5%; branch 2 at q = (1/13, 0, 0), ×2, 10 cm⁻¹, 1.7 km/s, 7.4 ps, 1.3%; branch 2 at q = (0, 1/7, 0), ×2, 12 cm⁻¹, 1.6 km/s, 7.1 ps, 1.3%; branch 1 at q = (0, 0, 1/7), ×2, 6 cm⁻¹, 1.4 km/s, 10 ps, 1.3%; branch 2 at q = (0, 1/7, −1/7), ×2, 11 cm⁻¹, 1.6 km/s, 6.6 ps, 1.2%. The modes nearest Γ also stand for the longer waves that the mesh misses, so their shares, and those of the lowest frequencies, depend on the mesh. The four-phonon rates are sampled at random, so the lifetime and share of a mode that is scattered mostly that way can be far off.", "It would be 25% higher without four-phonon scattering, the same with one isotope of each element, and the same by relaxation times, which treat every collision as resisting the flow. Tunnelling between modes gives 65% of it, or 0.24 W/(m K), which is left out of the shares of the heat above. Our own correction for the longest sound waves, which phono3py's mesh samples poorly, gives 4% of the conductivity. In grains of 100 nm, whose walls scatter every phonon, it is 0.36 W/(m K), or 97% as much. That includes 0.24 W/(m K) of tunnelling, which was calculated again with the walls' scattering added to the modes' widths. Of the heat in those grains, tunnelling aside, half is carried below 31 cm⁻¹ and nine tenths below 263, and the lowest three branches carry 59%. With tunnelling, the conductivity within such a grain is 0.39 W/(m K) along a, 0.37 along b and 0.35 along c. Tunnelling isn't calculated again for the mean values without four-phonon scattering and with one isotope of each element, but is held at 0.24 W/(m K).", "By the fitted force constants, the lowest optical mode at Γ is 40 cm⁻¹, with 38% of its kinetic energy on Sb, 28% on Rb, 18% on Br and 16% on F; and the lowest mode of the waves that double the cell, at q = (0, 1/2, 0), is 22 cm⁻¹, moving the atoms mostly along c, with 36% of its kinetic energy on Sb, 27% on Rb, 25% on Br and 12% on F. Under 40 cm⁻¹ the fit can be off by tens of cm⁻¹, and can hide a weak instability. A mode can be low because its atoms are heavy, so these shares needn't show which atom is held most loosely.", "At 600 K its phonons are strongly damped. Heat then also shifts their frequencies, which is left out, and can change the value by a third or more.", "A separate calculation of its harmonic spectrum, by frozen waves, found no imaginary mode at its own wavevectors."]}, "run_times": {"this_property": ["Drawing of randomly displaced supercells: 2 s on 4 vCPUs (Intel Xeon).", "r²SCAN single point, 62 runs: from 8 s (60 atoms, 4 k-points) to 14 s (60 atoms, 6 k-points) on 16 vCPUs (AMD EPYC), summing to 11 min.", "r²SCAN single point, 84 runs: from 13 s (36 atoms, 4 k-points) to 35 s (36 atoms, 2×2×2 k-mesh) on 4 vCPUs (AMD EPYC), summing to 29 min.", "r²SCAN DFPT permittivity and Born charges with their ground state (12 atoms, 45 k-points, further k-points of its own for the field's response): 14 s on 16 vCPUs (AMD EPYC).", "phono3py and FourPhonon, phonon Boltzmann transport with three-phonon scattering and randomly sampled four-phonon processes, after a fit of force constants to given forces (12 atoms, 637 three-phonon q-points): 9.1 min on 16 vCPUs (AMD EPYC).", "Together these used 7.3 vCPU-hours."]}}